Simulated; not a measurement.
{"material": "amorphous SiO₂/largely crystalline HfO₂ with an oxide layer of 75% Ba and 25% La", "family": "dipole layers between amorphous silica and largely crystalline hafnia", "design": {"dopant": "Ba", "codopant": "La", "share": 25}, "added_cations_1e14_per_cm2": {"Ba": 5.44, "La": 1.81}, "method": "Learned potentials made this structure. NEP89 quenched the two films, and PET-MAD relaxed them, and then, with every mass set to 25 u, melted the middle of the stack at 5000 K, held it at 3200 K for 4.5 ps, cooled it to 1400 K in 9 ps and then to 100 K, and relaxed it. r²SCAN at 500 eV (PAW, Γ point, dipole correction) then relaxed it for up to 12 steps, towards 0.12 eV/Å. Atoms tagged 0 stayed where the potentials put them, and those tagged 2 moved as one body. The undoped stacks' and crystalline oxides' values were calculated beforehand in the DFT code, with the same PAW files. A threshold shift is the vacuum step of a blank, which is the same stack with a layer of HfO₂, less this stack's.", "check_against_measurements": "This method missed its check: for six elements, differences between mean shifts were 0.32 V off, where 0.25 was allowed and predicting no change gives 0.44. That supports a large change's direction, and not its size. The other quantities are unchecked. No measured shift was compared for Ba.", "limits": "There is no silicon channel, gate metal or fixed charge, and the layer was put at the interface by hand. The potentials have no explicit long-range electrostatics. PET-MAD's energies favour large dipoles more than r²SCAN's do, so it probably exaggerates differences between layers. The slab's free faces can set its gap. The melt's height is fixed by an assumed volume for each oxide, which the added thickness mostly repeats.", "note": "This is one small glass. Its step scatters from glass to glass by 0.6 to 1.2 V, depending on the layer, so only the mean of many is a prediction. A state's shares are as the DFT code divides it among the atoms, and another division would give other shares.", "zero_of_the_shifts": "The blank only adds HfO₂ to HfO₂, which should shift nothing, yet its vacuum step lies 0.26 ± 0.05 V from that of the stack with no layer, for an unknown cause. So the zero of these shifts is unsure by about that much, and those from the blank were mostly more negative than the measured ones.", "threshold_shift_of_all_cells_V": {"mean": -1.266, "standard_error": 0.076, "cells": 128, "mean_from_the_stack_with_no_layer": -1.001}, "r2SCAN": {"vacuum_step_hafnia_less_silica_eV": -1.682, "slab_gap_eV": 3.583, "highest_filled_state_shares": {"O": 0.95, "Si": 0.04, "Hf": 0.0, "Ba": 0.01, "La": 0.0}, "lowest_empty_state_shares": {"O": 0.44, "Si": 0.0, "Hf": 0.55, "Ba": 0.0, "La": 0.01}, "threshold_shift_V": 0.123, "largest_force_left_eV_per_angstrom": 0.069, "dopants": {"Ba": {"effective_coordination_number": 5.07, "oxygen_bond_angstrom": 2.685, "share_of_its_oxygens_on_Si": 1.0, "share_of_its_oxygens_on_Hf": 0.09}, "La": {"effective_coordination_number": 6.07, "oxygen_bond_angstrom": 2.448, "share_of_its_oxygens_on_Si": 0.33, "share_of_its_oxygens_on_Hf": 0.83}}, "Si_O_Si_bridges": 39, "oxygens_on_one_Si": 18, "O_O_bonds": 0}, "structure_from_the_learned_potentials": {"cell_angstrom": [10.5, 10.5, 30.0], "elements": "O O Si O O O O Si Si O O Si O O O Si O O Si Si Si O O Si O O O Si O O Si Si O O O O O Si Si O O O Si Si O O Si O O Si O O O O O O O O O Si O Si Si O O O O Si Si O O Si O Hf O Hf O Hf Hf O O Hf Hf O O O O Hf O O O O O O O Hf O Hf O Hf O Hf O O Hf O O Hf O O O Hf O Hf O O O O O Hf O O O Hf O O O O Hf Hf O Hf Hf Hf O O O Hf O O O O O Hf O Ba O Ba Ba O O O O Ba O Ba La Ba La O O", "tags": "01110100010100111001001000001100110001001010111011101010000110101111011111221112112122221122211211111212211122222222111112111212122112122221122211111111111111111", "positions_angstrom": [[2.293, 9.936, 7.35], [6.95, 0.394, 10.784], [3.528, 6.612, 11.441], [2.726, 5.16, 11.401], [10.026, 10.475, 7.556], [9.57, 7.772, 15.489], [7.614, 9.796, 6.247], [3.198, 8.731, 6.756], [0.568, 2.601, 8.824], [3.229, 1.378, 15.665], [9.346, 1.275, 5.459], [3.609, 0.862, 11.51], [1.461, 1.271, 8.831], [9.196, 4.045, 5.59], [8.97, 4.445, 11.707], [5.168, 5.39, 9.445], [5.26, 7.352, 15.059], [6.15, 9.936, 8.402], [1.002, 10.329, 8.25], [5.804, 3.992, 15.068], [3.392, 6.002, 7.632], [3.493, 7.612, 7.909], [6.621, 2.641, 14.818], [0.441, 7.893, 5.956], [5.853, 1.203, 6.441], [0.282, 7.858, 7.597], [1.754, 5.787, 7.699], [6.083, 5.442, 6.898], [6.907, 7.432, 12.789], [4.36, 0.412, 10.128], [0.398, 6.431, 8.408], [9.341, 2.633, 6.379], [6.067, 4.54, 10.392], [4.588, 6.694, 10.236], [2.081, 8.043, 5.684], [0.166, 2.857, 7.281], [4.703, 9.292, 6.274], [2.167, 3.663, 10.987], [6.062, 10.117, 6.786], [10.09, 9.16, 5.375], [4.287, 6.67, 12.845], [6.029, 2.026, 8.901], [1.152, 4.323, 16.461], [9.2, 10.286, 6.15], [0.99, 9.398, 9.6], [1.595, 3.693, 9.472], [1.44, 9.127, 11.138], [9.614, 5.577, 7.812], [9.18, 1.949, 12.524], [2.971, 2.901, 15.563], [9.852, 2.555, 9.934], [6.267, 6.156, 8.341], [3.229, 2.487, 11.295], [4.55, 5.86, 6.431], [2.271, 10.438, 11.663], [10.116, 6.56, 5.444], [7.469, 5.895, 6.125], [5.995, 3.833, 6.902], [8.076, 2.392, 7.359], [5.904, 0.518, 9.604], [4.593, 0.786, 12.762], [9.087, 5.544, 6.235], [9.79, 3.059, 11.524], [3.85, 4.76, 8.602], [0.176, 8.753, 12.049], [6.159, 5.105, 13.908], [2.441, 7.796, 11.333], [5.756, 6.715, 13.642], [6.465, 2.39, 7.384], [0.859, 3.464, 11.954], [0.164, 6.491, 9.97], [8.629, 8.979, 16.157], [5.953, 4.61, 16.553], [9.763, 8.756, 19.45], [4.688, 0.602, 22.616], [8.18, 1.864, 24.195], [2.92, 4.773, 20.98], [1.087, 6.117, 20.496], [2.85, 3.45, 19.319], [6.426, 3.015, 24.624], [2.657, 3.771, 17.044], [8.328, 1.058, 20.488], [9.926, 4.449, 23.093], [9.947, 10.104, 20.978], [4.687, 5.852, 22.61], [9.933, 0.573, 24.569], [1.176, 0.607, 22.611], [4.682, 7.111, 24.192], [7.162, 8.742, 16.873], [10.028, 2.125, 20.788], [9.935, 8.264, 24.622], [8.183, 8.58, 22.809], [4.684, 8.578, 22.804], [7.854, 9.84, 19.577], [4.739, 7.429, 18.55], [4.68, 1.864, 24.195], [6.428, 1.644, 20.657], [4.686, 6.095, 20.449], [9.769, 9.287, 17.366], [6.534, 8.488, 18.797], [4.881, 9.892, 19.16], [1.177, 1.864, 24.194], [9.901, 7.307, 20.887], [1.176, 3.331, 22.802], [1.179, 7.115, 24.189], [1.225, 2.187, 18.923], [9.959, 4.754, 20.937], [10.0, 3.478, 19.182], [6.436, 0.574, 24.567], [4.679, 3.326, 22.8], [2.929, 5.822, 24.554], [9.932, 9.701, 23.095], [8.175, 5.857, 22.612], [2.928, 4.445, 23.09], [8.177, 3.33, 22.804], [1.171, 5.855, 22.609], [0.578, 7.248, 18.681], [2.86, 7.281, 20.359], [6.368, 4.78, 20.874], [0.698, 7.748, 16.83], [4.397, 4.885, 18.873], [2.93, 8.262, 24.62], [1.363, 5.914, 16.159], [4.546, 0.974, 20.452], [10.267, 3.789, 17.027], [6.43, 5.822, 24.568], [2.592, 8.362, 17.07], [6.43, 8.264, 24.625], [3.07, 8.83, 19.112], [6.435, 9.697, 23.098], [8.188, 0.606, 22.613], [1.199, 0.856, 20.484], [8.154, 6.067, 20.471], [6.428, 4.449, 23.094], [8.472, 2.095, 18.729], [9.927, 3.016, 24.622], [2.93, 0.572, 24.562], [8.181, 7.112, 24.196], [2.929, 3.013, 24.62], [2.872, 2.076, 20.871], [6.358, 7.336, 20.563], [1.182, 8.581, 22.798], [9.926, 5.823, 24.564], [2.933, 9.697, 23.095], [8.35, 4.738, 18.992], [0.354, 6.19, 12.615], [1.471, 3.468, 15.043], [8.425, 9.794, 12.494], [9.201, 2.108, 15.223], [4.143, 3.821, 14.882], [1.224, 4.764, 19.016], [4.416, 2.188, 18.842], [8.264, 7.402, 18.904], [6.482, 2.727, 12.037], [1.213, 9.762, 19.155], [5.037, 10.296, 15.042], [6.436, 3.455, 18.666], [8.007, 6.372, 10.392], [4.102, 6.2, 16.705], [8.408, 10.196, 15.118], [2.995, 10.021, 20.912]]}, "structure_after_r2SCAN": {"cell_angstrom": [10.5, 10.5, 30.0], "elements": "O O Si O O O O Si Si O O Si O O O Si O O Si Si Si O O Si O O O Si O O Si Si O O O O O Si Si O O O Si Si O O Si O O Si O O O O O O O O O Si O Si Si O O O O Si Si O O Si O Hf O Hf O Hf Hf O O Hf Hf O O O O Hf O O O O O O O Hf O Hf O Hf O Hf O O Hf O O Hf O O O Hf O Hf O O O O O Hf O O O Hf O O O O Hf Hf O Hf Hf Hf O O O Hf O O O O O Hf O Ba O Ba Ba O O O O Ba O Ba La Ba La O O", "tags": "01110100010100111001001000001100110001001010111011101010000110101111011111221112112122221122211211111212211122222222111112111212122112122221122211111111111111111", "positions_angstrom": [[2.293, 9.936, 7.35], [6.967, 0.453, 10.773], [3.556, 6.674, 11.389], [2.767, 5.21, 11.375], [10.026, 10.475, 7.556], [9.467, 8.357, 15.367], [7.614, 9.796, 6.247], [3.198, 8.731, 6.756], [0.568, 2.601, 8.824], [3.086, 2.014, 15.568], [9.346, 1.275, 5.459], [3.618, 0.932, 11.479], [1.461, 1.271, 8.831], [9.196, 4.045, 5.59], [9.013, 4.539, 11.7], [5.179, 5.39, 9.438], [5.406, 7.804, 14.83], [6.15, 9.936, 8.402], [1.002, 10.329, 8.25], [5.805, 4.444, 14.94], [3.392, 6.002, 7.632], [3.493, 7.612, 7.909], [6.557, 3.032, 14.845], [0.441, 7.893, 5.956], [5.853, 1.203, 6.441], [0.282, 7.858, 7.597], [1.754, 5.787, 7.699], [6.083, 5.442, 6.898], [6.942, 7.684, 12.505], [4.376, 0.405, 10.133], [0.398, 6.431, 8.408], [9.341, 2.633, 6.379], [6.08, 4.55, 10.387], [4.615, 6.716, 10.189], [2.081, 8.043, 5.684], [0.166, 2.857, 7.281], [4.703, 9.292, 6.274], [2.186, 3.722, 10.94], [6.062, 10.117, 6.786], [10.09, 9.16, 5.375], [4.324, 6.828, 12.779], [6.029, 2.026, 8.901], [1.157, 5.064, 16.214], [9.2, 10.286, 6.15], [0.959, 9.422, 9.611], [1.592, 3.718, 9.436], [1.475, 9.172, 11.132], [9.614, 5.577, 7.812], [9.196, 2.068, 12.522], [2.931, 3.542, 15.378], [9.854, 2.594, 9.932], [6.267, 6.156, 8.341], [3.245, 2.54, 11.217], [4.55, 5.86, 6.431], [2.289, 10.496, 11.652], [10.116, 6.56, 5.444], [7.469, 5.895, 6.125], [5.995, 3.833, 6.902], [8.076, 2.392, 7.359], [5.912, 0.528, 9.602], [4.592, 0.936, 12.743], [9.087, 5.544, 6.235], [9.814, 3.149, 11.504], [3.85, 4.76, 8.602], [0.266, 8.783, 12.104], [6.317, 5.466, 13.773], [2.472, 7.846, 11.236], [5.835, 7.038, 13.453], [6.465, 2.39, 7.384], [0.89, 3.521, 11.916], [0.183, 6.503, 9.966], [8.566, 9.599, 15.974], [5.892, 5.178, 16.377], [9.785, 9.584, 19.206], [4.709, 1.492, 22.38], [8.201, 2.754, 23.959], [2.941, 5.633, 20.747], [1.109, 6.958, 20.252], [2.864, 4.27, 19.099], [6.447, 3.905, 24.388], [2.654, 4.514, 16.81], [8.358, 1.886, 20.247], [9.948, 5.34, 22.857], [9.967, 10.957, 20.734], [4.709, 6.742, 22.375], [9.954, 1.464, 24.334], [1.198, 1.498, 22.376], [4.703, 8.002, 23.956], [7.1, 9.434, 16.704], [10.047, 2.978, 20.557], [9.957, 9.155, 24.386], [8.205, 9.47, 22.573], [4.706, 9.469, 22.568], [7.882, 10.673, 19.329], [4.749, 8.231, 18.336], [4.702, 2.754, 23.959], [6.443, 2.445, 20.406], [4.693, 6.939, 20.207], [9.754, 10.039, 17.099], [6.529, 9.308, 18.63], [4.881, 10.715, 18.903], [1.199, 2.755, 23.958], [9.944, 8.17, 20.657], [1.198, 4.222, 22.567], [1.201, 8.005, 23.953], [1.247, 3.0, 18.69], [9.985, 5.615, 20.704], [10.015, 4.311, 18.944], [6.458, 1.464, 24.331], [4.701, 4.216, 22.564], [2.951, 6.712, 24.319], [9.954, 10.592, 22.86], [8.197, 6.748, 22.376], [2.95, 5.335, 22.854], [8.199, 4.221, 22.569], [1.193, 6.745, 22.373], [0.6, 8.05, 18.432], [2.868, 8.129, 20.123], [6.391, 5.638, 20.64], [0.7, 8.489, 16.568], [4.408, 5.694, 18.653], [2.952, 9.152, 24.385], [1.362, 6.651, 15.902], [4.549, 1.799, 20.208], [10.278, 4.54, 16.796], [6.452, 6.712, 24.332], [2.603, 9.118, 16.821], [6.452, 9.154, 24.39], [3.072, 9.642, 18.843], [6.457, 10.588, 22.862], [8.209, 1.497, 22.378], [1.216, 1.691, 20.241], [8.186, 6.901, 20.239], [6.45, 5.339, 22.859], [8.506, 2.907, 18.486], [9.949, 3.906, 24.386], [2.952, 1.463, 24.327], [8.203, 8.002, 23.96], [2.95, 3.904, 24.384], [2.888, 2.923, 20.653], [6.37, 8.189, 20.372], [1.204, 9.472, 22.562], [9.948, 6.714, 24.329], [2.955, 10.588, 22.86], [8.382, 5.565, 18.767], [0.422, 6.236, 12.6], [1.472, 4.195, 14.806], [8.522, 9.916, 12.434], [9.208, 2.584, 15.15], [4.159, 4.334, 14.66], [1.245, 5.583, 18.78], [4.416, 3.001, 18.615], [8.281, 8.227, 18.704], [6.523, 2.78, 12.023], [1.221, 10.586, 18.908], [5.048, 10.911, 15.109], [6.461, 4.246, 18.495], [8.021, 6.452, 10.363], [4.145, 6.886, 16.483], [8.31, 10.755, 14.89], [3.005, 10.865, 20.663]]}, "run_times": ["melt and quench of 2 cells with the learned potential PET-MAD, 64 runs (161 atoms): 2,527 to 5,559 s each on 4 vCPUs (AMD EPYC, Intel Xeon).", "r²SCAN relaxation, 128 runs (161 atoms): 138 to 1,475 s each on 16 vCPUs (AMD EPYC, Intel Xeon).", "HSE06 single point, 4 runs (161 atoms): 414 to 770 s each on 16 vCPUs (AMD EPYC, Intel Xeon)."]}